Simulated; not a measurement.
{"formula": "C8H7N3O4", "space_group": "P-1", "property": "electric field gradients and quadrupole couplings", "method": {"name": "r²SCAN+rVV10", "program": "dft", "known_error": "In our tests on 74 crystals, 83 quadrupole couplings of various elements lay typically 10% from the measured ones, and within 25% four times in five, though small ones can be far off."}, "notes": ["The gradients are for atoms at rest. Vzz is the tensor's principal value of largest size. A coupling is the size of eQVzz/h, for the isotope's tabulated quadrupole moment Q (Stone, IAEA, INDC(NDS)-0833, 2021). A site's number counts its element's sites in the structure's order.", "Our tests had no ²H, and no ¹⁴N in a molecule. Where water or a CH₃, NH₃ or NH₄ group turns, a measured coupling is an average, and can be far smaller.", "The remaining notes are on the crystal's structure and ground state.", "In a crystal of molecules, the gap in r²SCAN+rVV10 was typically 35 to 45% narrower than by G₀W₀ in our tests."], "caution": "Some of these results are doubtful; see the notes after them.", "values": {"sites": {"C1": {"Vzz_1e21_V_per_m2": 2.21, "asymmetry": 0.86}, "C2": {"Vzz_1e21_V_per_m2": -3.45, "asymmetry": 0.52}, "C3": {"Vzz_1e21_V_per_m2": 3.5, "asymmetry": 0.05}, "C4": {"Vzz_1e21_V_per_m2": -4.19, "asymmetry": 0.93}, "C5": {"Vzz_1e21_V_per_m2": 2.99, "asymmetry": 0.75}, "C6": {"Vzz_1e21_V_per_m2": 3.96, "asymmetry": 0.24}, "C7": {"Vzz_1e21_V_per_m2": 4.65, "asymmetry": 0.53}, "C8": {"Vzz_1e21_V_per_m2": 2.33, "asymmetry": 0.41}, "H1": {"Vzz_1e21_V_per_m2": 2.38, "asymmetry": 0.2, "isotope": "2H", "quadrupole_coupling_size_MHz": 0.164, "highest_NQR_line_MHz": 0.131}, "H2": {"Vzz_1e21_V_per_m2": 2.88, "asymmetry": 0.2, "isotope": "2H", "quadrupole_coupling_size_MHz": 0.199, "highest_NQR_line_MHz": 0.159}, "H3": {"Vzz_1e21_V_per_m2": 2.04, "asymmetry": 0.19, "isotope": "2H", "quadrupole_coupling_size_MHz": 0.141, "highest_NQR_line_MHz": 0.112}, "H4": {"Vzz_1e21_V_per_m2": 2.62, "asymmetry": 0.07, "isotope": "2H", "quadrupole_coupling_size_MHz": 0.181, "highest_NQR_line_MHz": 0.139}, "H5": {"Vzz_1e21_V_per_m2": 2.75, "asymmetry": 0.23, "isotope": "2H", "quadrupole_coupling_size_MHz": 0.19, "highest_NQR_line_MHz": 0.153}, "H6": {"Vzz_1e21_V_per_m2": 2.68, "asymmetry": 0.06, "isotope": "2H", "quadrupole_coupling_size_MHz": 0.185, "highest_NQR_line_MHz": 0.142}, "H7": {"Vzz_1e21_V_per_m2": 2.69, "asymmetry": 0.03, "isotope": "2H", "quadrupole_coupling_size_MHz": 0.186, "highest_NQR_line_MHz": 0.141}, "O1": {"Vzz_1e21_V_per_m2": -14.3, "asymmetry": 0.15, "isotope": "17O", "quadrupole_coupling_size_MHz": 8.84, "highest_NQR_line_MHz": 2.64}, "O2": {"Vzz_1e21_V_per_m2": 12.8, "asymmetry": 0.25, "isotope": "17O", "quadrupole_coupling_size_MHz": 7.95, "highest_NQR_line_MHz": 2.36}, "O3": {"Vzz_1e21_V_per_m2": 11.4, "asymmetry": 0.84, "isotope": "17O", "quadrupole_coupling_size_MHz": 7.07, "highest_NQR_line_MHz": 1.92}, "O4": {"Vzz_1e21_V_per_m2": -13.1, "asymmetry": 0.26, "isotope": "17O", "quadrupole_coupling_size_MHz": 8.08, "highest_NQR_line_MHz": 2.39}, "N1": {"Vzz_1e21_V_per_m2": -3.9, "asymmetry": 0.83, "Vzz_axis": "at 89° to the line to its nearest atom, an H", "isotope": "14N", "quadrupole_coupling_size_MHz": 1.93, "highest_NQR_line_MHz": 1.84}, "N2": {"Vzz_1e21_V_per_m2": -6.22, "asymmetry": 0.58, "Vzz_axis": "at 88° to the line to its nearest atom, an H", "isotope": "14N", "quadrupole_coupling_size_MHz": 3.07, "highest_NQR_line_MHz": 2.75}, "N3": {"Vzz_1e21_V_per_m2": -7.67, "asymmetry": 0.22, "Vzz_axis": "at 54° to its shortest bond (to C)", "isotope": "14N", "quadrupole_coupling_size_MHz": 3.79, "highest_NQR_line_MHz": 3.05}}}, "structure": {"cell": {"a": 5.258, "b": 8.013, "c": 9.974, "alpha": 90.3, "beta": 81.85, "gamma": 77.85}, "sites": [["C", "2i", 0.0085, 0.1552, 0.3231], ["C", "2i", 0.0503, 0.6542, 0.3059], ["C", "2i", 0.173, 0.7076, 0.1775], ["C", "2i", 0.2272, 0.237, 0.1187], ["C", "2i", 0.2749, 0.5265, 0.3222], ["C", "2i", 0.4175, 0.5738, 0.1946], ["C", "2i", 0.4348, 0.0213, 0.25], ["C", "2i", 0.4518, 0.123, 0.1372], ["H", "2i", 0.1557, 0.6583, 0.8066], ["H", "2i", 0.2059, 0.8954, 0.5024], ["H", "2i", 0.2121, 0.3554, 0.5381], ["H", "2i", 0.2123, 0.3203, 0.0335], ["H", "2i", 0.3682, 0.7283, 0.5962], ["H", "2i", 0.3698, 0.8888, 0.9345], ["H", "2i", 0.3984, 0.0774, 0.7329], ["O", "2i", 0.1018, 0.8143, 0.0957], ["O", "2i", 0.1817, 0.2912, 0.6252], ["O", "2i", 0.3347, 0.4135, 0.4064], ["O", "2i", 0.3592, 0.4787, 0.8668], ["N", "2i", 0.0087, 0.2504, 0.2101], ["N", "2i", 0.2038, 0.8192, 0.5848], ["N", "2i", 0.2215, 0.0361, 0.3414]], "relaxed_in": "r²SCAN+rVV10", "starting_structure": "a measured one from the Crystallography Open Database"}, "ground_state": {"method": "r²SCAN+rVV10", "program": "dft", "energy_above_hull_meV_per_atom": 257, "magnetic_order": "none"}, "notes_on_the_results": {"notes": ["By Löwdin's projections, N1's p orbital along the axis of Vzz holds 1.46 electrons, and the two across it 1.26 each on average; N2's p orbital along the axis of Vzz holds 1.62 electrons, and the two across it 1.30 each on average; N3's p orbital along the axis of Vzz holds 1.58 electrons, and the two across it 1.18 each on average. These counts move charge from anions to cations, so they compare only between sites with like neighbours, and to about 0.03 electron. In our tests such counts followed large changes of a gradient, but not always those of about 10%.", "Where the asymmetry is near 1, Vzz's sign and axis say little.", "The remaining notes are on the crystal's structure and ground state.", "Its volume ends 6% smaller than in the measured structure from which it began. The calculation leaves out thermal and zero-point expansion."]}, "run_times": {"this_property": ["r²SCAN+rVV10 single point with electric field gradients (44 atoms, 105 k-points): 19 s on 16 vCPUs (AMD EPYC).", "r²SCAN+rVV10 single point (44 atoms, 105 k-points): 32 s on 16 vCPUs (AMD EPYC).", "Together these used 14 vCPU-minutes."]}}